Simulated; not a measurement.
{"fragment": "SiCl2N(CH3)2", "formula": "SiC2H6NCl2", "face": "CoSi₂(111)", "about": "Part of a network of reactions for the thermal atomic layer deposition of CoSi2 on itself. The slab was cut from the crystal at rev-vdW-DF2's lattice (a = 5.349 Å), and is 10.7 Å thick, with its lowest 50% of atoms held and Si outermost. In rev-vdW-DF2 it had the lowest surface energy of 18 endings of 9 low-index faces that aren't polar, each in its smallest cell, at chemical potentials midway between those of the film's equilibria with its two neighbouring solids. In rev-vdW-DF2's tests of this slab with Cl, CO and an adatom, a finer k-mesh than the energies' moved an energy of adsorption by up to 0.02 eV (1.6%), a wider cell (where the site was the same) by 0.01 eV (1.2%), and more held layers by 0.09 eV (7.5%), where the percentages are of those energies' mean size.", "method": "Plane-wave PAW DFT. rev-vdW-DF2 made the structures and vibrations, from starts that learned potentials proposed, and r²SCAN+rVV10, optB88-vdW and RPBE are single points on those structures. optB88-vdW is close kin to rev-vdW-DF2, so their agreement shows little, and RPBE has no dispersion, so it binds large fragments too weakly. A star marks what is adsorbed. Each fragment is alone in its cell on a clean face, where a film that grows is crowded and rough. Energies are electronic, with no zero-point energy unless they say so. The slab is Co36Si72, with its lowest 54 atoms held, in a cell of 1.12 nm² by 27.5 Å, with a dipole correction. Its k-mesh is 2×2 shifted for structures and 3×3 shifted for energies, which are extrapolated from a Gaussian smearing of 0.2 eV. Each energy had a search for lower electronic states. rev-vdW-DF2's also tested for a magnet, and the other methods have spin only where it found one. Free molecules and solids were relaxed in rev-vdW-DF2 too, in cells and meshes of their own, and each method has one cutoff for them and the slab. Atoms count as bonded within 1.22 times the sum of their covalent radii plus 0.1 Å, and hollows of different stacking aren't told apart. Wavenumbers are with the slab held still, so by the reduced mass the stretch of a bond to one of its atoms is too low, by up to about half where that atom is much the lighter.", "search": "The learned potential PET-MAD relaxed 112 starts, which were made by docking it at random sites. It then tried 96 changes to the lowest. Another learned potential relaxed 144 more starts. DFT relaxed 2 of the proposed structures.", "known_errors": ["Against 9 binding energies of H, O and small molecules on Ru, Rh and Ir, derived from measurements, the mean absolute error was 0.33 eV (29% of the mean size) in rev-vdW-DF2, 0.49 (43%) in r²SCAN+rVV10, 0.33 (29%) in optB88-vdW and 0.29 (25%) in RPBE. In rev-vdW-DF2, all of them were too strong. RPBE's error is mostly that of NH₃ and two alkanes, which it binds too weakly or not at all. In rev-vdW-DF2, 7 differences between them of over 0.2 eV (0.61 on average) were 25% off, and 100% had the right sign. So rev-vdW-DF2 missed our pass mark (0.2 eV and 25%, with differences under 50% off and 85% right in sign). Trends between faces are barely tested. No measured case had a halogen, a precursor or a large ligand, or was on Mo or a compound.", "A random 75 early fragments were searched again, about three times as hard and from another seed. In rev-vdW-DF2 that found a state over 0.1 eV lower (3% of a mean formation energy) in 6 of them, by at most 0.8 eV. The larger ones among them had had about 50 to 65 starts on PET-MAD, where later ones have 112."], "first_starts_that_became_something_else_on_PET-MAD": {"SiClN(CH3)2* + Cl*": 6, "SiN(CH3)2* + 2 Cl*": 1}, "formation_energy_eV": {"reaction": "2 CH4(g) + NH3(g) + SiH4(g) + 2 HCl(g) → SiCl2N(CH3)2* + 5.5 H2(g)", "rev-vdW-DF2": -1.89, "r²SCAN+rVV10": -1.95, "optB88-vdW": -1.94, "RPBE": 0.14, "range": "2.09 eV, 141% of their mean size (0.06 eV without RPBE)", "signs": "differ, but only by RPBE's"}, "in_rev-vdW-DF2": {"bonded": "N to 1 Si; Si to 1 Co and 2 Si", "bonds_to_the_slab_Å": {"N5–Si(s)": [2.0], "Si10–Co(s)": [2.23], "Si10–Si(s)": [2.69, 2.85]}, "own_bonds_Å": {"C1–N5": 1.49, "N5–C6": 1.49, "N5–Si10": 1.89, "Si10–Cl11": 2.12, "Si10–Cl12": 2.1}, "bader_charge_e": -0.26, "bader_charges_e": {"C1": 0.29, "N5": -1.49, "C6": 0.28, "Si10": 1.94, "Cl11": -0.73, "Cl12": -0.73}, "work_function_eV": {"clean": 5.15, "with_it": 4.58}, "d_band_centre_of_the_bonded_atoms_when_clean_eV": -1.26, "largest_move_of_a_slab_atom_Å": 0.26, "wavenumbers_cm-1": "27 67 71 104 128 166 191 207 227 243 269 293 323 373 450 478 501 532 870 999 1072 1097 1141 1207 1386 1413 1418 1424 1440 1443 2939 2942 3009 3018 3032 3058", "structure_Å": "C1 0.00 0.00 2.85; H2 0.01 -0.30 3.91; H3 1.01 -0.09 2.43; H4 -0.33 1.05 2.77; N5 -0.96 -0.85 2.10; C6 -2.32 -0.64 2.66; H7 -2.61 0.41 2.51; H8 -2.31 -0.89 3.73; H9 -3.05 -1.29 2.15; Si10 -0.56 -2.68 1.79; Cl11 1.27 -2.86 2.83; Cl12 -1.80 -3.75 3.11; Si(s) -0.85 -0.59 0.11; Co(s) -0.78 -2.87 -0.42; Si(s) 1.15 -4.02 -0.05"}, "run_times": ["a search for a fragment's poses with the learned potential PET-MAD (120 atoms): 697 s on 16 vCPUs (AMD EPYC).", "relaxations with a learned potential, and not DFT (120 atoms): 26 s on one shared H100.", "rev-vdW-DF2 relaxation of a slab, 3 runs (108 to 120 atoms): 32 to 298 s each on 16 vCPUs (AMD EPYC, Intel Xeon).", "rev-vdW-DF2 single point on a slab, with a search for lower electronic states, 3 runs (108 to 120 atoms): 19 to 849 s each on 16 vCPUs (AMD EPYC).", "r²SCAN+rVV10 single point on a slab, with a search for lower electronic states, 2 runs (108 to 120 atoms): 115 to 159 s each on 16 vCPUs (AMD EPYC).", "optB88-vdW single point on a slab, with a search for lower electronic states, 2 runs (108 to 120 atoms): 45 to 154 s each on 16 vCPUs (AMD EPYC).", "RPBE single point on a slab, with a search for lower electronic states, 2 runs (108 to 120 atoms): 34 to 37 s each on 16 vCPUs (AMD EPYC).", "rev-vdW-DF2 force constants of an adsorbate by finite differences in the DFT code, 2 runs (120 atoms): 1,302 to 3,422 s each on 16 vCPUs (Intel Xeon)."]}